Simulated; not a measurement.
{"formula": "NbV5Mn6", "space_group": "Cmmm", "property": "plasma frequency and Fermi velocity", "method": {"name": "r²SCAN", "program": "The DFT code and BoltzTraP2 26.3.1", "known_error": "In our tests on 28 metals, its plasma frequencies missed the measured ones by 13% in the median and were mostly too high, most of all in the magnets Fe and FeSn, at 1.7 and 2.6 times the measured."}, "notes": ["BoltzTraP2 interpolated the bands from 220 irreducible k-points. The sums over the Fermi surface are at 300 K, without spin–orbit coupling. The plasma frequency is Drude's, unscreened. All electrons are taken to have one mean free path λ, which isn't calculated. Correlations that make electrons heavier are left out.", "These are the figures of the magnetic order that is given, and can change much with that order.", "The remaining notes are on the crystal's structure and ground state.", "r²SCAN can give a metal moments that are too large, or that the real one lacks, and can choose the wrong order.", "r²SCAN's large moments on V made several metals' volumes over 5% too large in our tests."], "values": {"plasma_frequency_eV": 4.39, "rms_fermi_velocity_1e5_m_per_s": 4.05, "resistivity_times_mean_free_path_1e-16_ohm_m2": 11.3, "lowest_plasma_frequency_eV": 4.31, "highest_plasma_frequency_eV": 4.47, "resistivity_times_mean_free_path_along_best_axis_1e-16_ohm_m2": 10.9, "resistivity_times_mean_free_path_along_worst_axis_1e-16_ohm_m2": 12.1, "spin_polarisation_of_current_percent": 25}, "structure": {"cell": {"a": 4.253, "b": 12.768, "c": 6.018}, "sites": [["Nb", "2a", 0, 0, 0], ["V", "2d", 0, 0, 0.5], ["V", "4i", 0, 0.3316, 0], ["V", "4j", 0, 0.3334, 0.5], ["Mn", "4l", 0, 0.5, 0.2551], ["Mn", "8n", 0, 0.1687, 0.2535]], "relaxed_in": "r²SCAN", "starting_structure": "a calculated one from the Alexandria database"}, "ground_state": {"method": "r²SCAN", "program": "dft", "energy_above_hull_meV_per_atom": 35, "magnetic_order": "ferrimagnetic"}, "notes_on_the_results": {"notes": ["The plasma frequency is 4.47 eV along a, 4.40 along c and 4.31 along b, with a root mean square of 4.39.", "The resistivity times λ is 10.9 × 10⁻¹⁶ Ω m² along c, 11.0 along a and 12.1 along b, with a harmonic mean of 11.3.", "The mean plasma frequency is 3.47 eV for the majority spin and 2.69 eV for the minority spin, which add in squares. In these sums the two spins have 0.35 and 0.27 states per eV and atom, with root-mean-square velocities of 4.25 and 3.76 × 10⁵ m/s. With one relaxation time, the current's spin polarisation is 25%, in favour of the majority spin."]}, "run_times": {"this_property": ["r²SCAN single point with band energies, 3 runs (12 atoms, 540 k-points, spin-polarised): from 24 s (bands at 88 k-points) to 53 s (bands at 320 k-points) on 16 vCPUs (AMD EPYC), summing to 1.8 min.", "BoltzTraP2, band interpolation and Boltzmann transport, 2 runs (12 atoms): 8 s (17 bands, 88 irreducible k-points) and 9 s (18 bands, 220 irreducible k-points) on 4 vCPUs (AMD EPYC).", "Together these used 29 vCPU-minutes."]}}